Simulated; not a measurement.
{"property": "binding of a point defect to a dislocation", "host": "GaAs", "host_structure": "zinc-blende", "dislocation": "perfect 60° dislocation", "burgers_vector": "1/2⟨110⟩, 4.01 Å long", "line": "⟨110⟩", "glide_plane": "{111}", "core": "As core", "form": "glide set, with a 5/7 ring and a single period (rings as seen along the line)", "defect": "Si in place of As", "series": ["Substitutes for As, and its vacancy, at the perfect 60° dislocation (As core) in GaAs, by defect", "Si in place of As at the dislocations of GaAs, by dislocation"], "definition": "The defect's energy in the perfect crystal less that at its best place found at the core, each over the same cell without it, so that a positive value means attraction. The defect is defined by the atoms added and removed, and may take any shape. The main value has the Fermi level at the middle of each method's own gap, and on each side the charge that HSE06 makes stable there, among those found. The cores' own bands keep their filling.", "cell": "A periodic cell of 576 atoms, 16.0 Å long along the line, has two straight dislocations of opposite sign. Each lies 20 Å from the nearest other, and the cell was strained to cancel its mean stress, except along the line. They were begun undissociated, and the cell is too small for widely split partials. The two cores are chemically unlike, and can carry opposite charges, which shifts each one's electrostatic potential. One dislocation takes the defect.", "method": "Plane-wave PAW DFT in our DFT code, at 0 K, with no vibrations or spin–orbit coupling. Every run has a cutoff of 330 eV (the middle of its fade, and below the program's default for many elements), with our DFT code's larger frozen core for As, and Gaussian smearing of 0.01 eV. r²SCAN relaxed the structures, at its own lattice. The values in HSE06 and a dielectric-dependent r²SCAN hybrid (8.6% exact exchange, which is 1/ε∞ in r²SCAN) are single points on those. Each supercell's energy follows our DFT code's search for lower electronic states, magnetic ones included. The reference is a perfect supercell of 576 atoms with the same length along the line. Forces are under 0.02 eV/Å, at the k-point (¼, ¼, ¼). Charged cells have Kumagai and Oba's correction, with r²SCAN's static permittivity (a mean of 13.7), and the two cells are aligned by the potential at the atoms farthest from the cores. A charge counts only where our own test finds its carriers bound to the defect, and not spread through the cell or along a core. A carrier that only a hybrid's own relaxation would trap is missed.", "search": "At the core the learned potential PET-MAD made 57 relaxations, from unlike sites and from random leaps. At each charge of the main search another learned potential relaxed 37 starts. DFT relaxed 21 structures: the lowest of those and some sites picked for their strain or bonding, and at other charges its own lowest and some with a bond opened. The perfect crystal was searched likewise, with 3 in DFT.", "known_errors": "This kind of calculation missed its small check against measurements. In Si, r²SCAN binds neutral O 44% and neutral B 90% more strongly than measured, and neutral Au 53% more weakly, though measurements average over sites. A weaker check of sites, mostly against images of nitride alloys, passed with 9 of 10: in eight cases in GaN, AlN and diamond (four from one experiment) r²SCAN puts the solute on the observed side of the core, as its size alone would, and in GaN it picks the dislocation that gathers more Al, but not the one that gathers more Mg. Binding energies in other hosts, and the charge levels, are unchecked. In 15 repeats, a cell with 1.8 times the atoms changed r²SCAN's binding by 0.025 eV (3%) on average, and by up to 0.08 eV (20%) for a charged dopant in GaAs. In 5, a longer line changed it by 0.016 eV (1%) on average. In 29 random cases, two searches from different seeds, one twice as wide and neither with exchanges of atoms, gave main values within 0.05 eV in 25. For a vacancy and an interstitial in SiC they differed by 0.6 and 0.7 eV (19 and 66%). In 6 cases the energy at some charge differed by over 0.1 eV, so the other charges and the levels are less sure. On 67 bindings in 14 semiconductors, r²SCAN in VASP differed by 0.024 eV (2%) on average, and at most by 0.18 eV (43%), for Cu in InP. That leaves out five in which VASP ended in another spin state, and those in which it gave no value. In 58 tests of r²SCAN, PBEsol and RPBE on small cells, these settings gave forces within 0.5% of those at 600 eV with the default cores.", "doubts": ["A charged defect's binding here includes the electrostatic potential of a charged line, which depends on the distance to the other core, and in a real crystal on its screening."], "charge": {"at_the_core": 1, "in_the_perfect_crystal": -1}, "binding_energy_eV": {"r²SCAN": 0.71, "HSE06": 0.82, "dielectric-dependent r²SCAN hybrid": 0.75}, "agreement": "All find attraction. They span 0.11 eV, or 14% of their mean size.", "by_charge": {"+3": {"r²SCAN at the core": "leaves holes in a band", "r²SCAN in the perfect crystal": "not calculated"}, "+1": {"r²SCAN at the core": "2 As + 2 Ga at 2.33–2.50 Å, 0.0 μB", "r²SCAN in the perfect crystal": "leaves holes in a band"}, "0": {"r²SCAN at the core": "2 As + 3 Ga at 2.35–2.78 Å, 1.0 μB, and metastable, as freeing carriers to a band gains 0.09 eV", "r²SCAN in the perfect crystal": "leaves holes in a band"}, "−1": {"r²SCAN at the core": "3 Ga + 1 As at 2.36–2.38 Å, 0.0 μB", "r²SCAN in the perfect crystal": "4 Ga at 2.37 Å, 0.0 μB", "binding_eV": {"r²SCAN": 0.28, "HSE06": 0.28}}}, "charge_levels": {"about": "Transitions between the charges that count, in eV above the perfect crystal's valence edge, so with no shallow, hydrogen-like ones. HSE06 has only the charges that r²SCAN makes stable in or near its gap, at the core or in the crystal. The core's are given only within the window in which the clean core stays neutral, as judged by the clean array's bands and by opening or forming a bond to trap two carriers, with like trials of one. Here it's narrowed by a deeper trap, which separate runs found by relaxing a guest's charged form without the guest.", "r²SCAN": {"crystal's_gap": 0.96, "in_the_perfect_crystal": "none found", "window": [0.16, 0.72], "at_the_core": {"+1/−1": 0.69}, "binding_eV_with_the_Fermi_level_at_the_window's_ends": [1.34, 0.28]}, "HSE06": {"crystal's_gap": 1.36, "in_the_perfect_crystal": "none found", "window": [0.39, 1.08], "at_the_core": {"+1/−1": 0.95}, "binding_eV_with_the_Fermi_level_at_the_window's_ends": [1.4, 0.28]}}, "by_place": {"about": "r²SCAN's binding at each unlike place that it relaxed, with the charge −1 there and in the perfect crystal. It leaves out 2 where the defect didn't hold that charge or the other dislocation changed, which may be lower.", "columns": ["x from the core's middle (Å)", "y", "the clean site's volume (% over the crystal's)", "nearest atoms", "binding (eV)"], "rows": [[-1.4, -0.4, -3.2, "3 Ga + 1 As at 2.36–2.38 Å", 0.28], [-1.8, 3.1, 9.4, "4 Ga at 2.40–2.50 Å", 0.16], [10.1, 9.8, 0.2, "4 Ga at 2.37–2.38 Å", 0.06, "between the dislocations"], [0.7, -0.6, 8.7, "2 Ga + 2 As at 2.35–2.40 Å", -0.16], [-1.1, -3.7, -7.4, "4 Ga at 2.31–2.37 Å", -0.34], [0.5, -0.2, 8.7, "2 Ga + 1 As at 2.35–2.42 Å", -0.4]]}, "structures_in_r²SCAN": {"about": "Of the main states. Atoms are given in Å from the guest, with z along the line, and at the core y normal to {111}. The crystal's nearest neighbours are 2.45 Å apart. A Löwdin charge depends on its basis, and suits only a comparison of the two places.", "clean_core": {"period_ang": 4.01, "in_8.02_ang_of_line": {"rings_of_3_4_5_or_7_atoms": {"5": 2, "7": 6}, "atoms_without_their_four_usual_neighbours": {"As bonded to 1 As and 2 Ga": 2, "As bonded to 1 As and 3 Ga": 2}}, "shortest_and_longest_bonds_ang": {"Ga–As": [2.38, 2.63], "As–As": [2.46, 2.46]}, "least_and_greatest_bond_angle_deg": [83, 137]}, "at_the_core": {"ang_from_the_core's_middle": 0.8, "side": "the extra half-plane's (compressed)", "clean_site's_Voronoi_volume_percent_over_the_crystal's": 8.7, "clean_site's_neighbours": {"As": 1, "Ga": 2}, "electron's_potential_energy_at_the_clean_site_over_the_far_atoms'_eV": 0.31, "nearest_atoms": "2 As + 2 Ga at 2.33–2.50 Å", "ang_off_its_site": 1.5, "host_atoms_that_moved_over_0.3_bonds": 0, "Lowdin_charge_e": 0.14, "moment_added_to_the_cell_muB": 0.0, "charge_correction_eV": 0.06, "atoms": ["Si 0.00 0.00 0.00", "As -2.32 0.20 0.16", "Ga 1.93 1.27 0.63", "Ga 0.43 -2.11 1.20", "As 0.12 -0.02 -2.49", "As 3.33 0.39 -1.20", "Ga -2.78 -2.21 -0.14", "Ga 0.54 -2.41 -2.58", "As 1.69 -3.15 -0.61", "Ga -3.19 1.27 -1.82", "Ga -2.99 1.29 2.22", "As -1.71 -3.07 1.79", "As 1.51 3.70 0.47", "Ga 2.11 1.19 -3.27", "As -1.71 -3.14 -2.16", "As 3.22 0.39 2.67", "As -2.12 0.15 -3.68", "Ga 3.79 -2.04 -0.85"]}, "in_the_perfect_crystal": {"nearest_atoms": "4 Ga at 2.37 Å", "ang_off_its_site": 0.0, "host_atoms_that_moved_over_0.3_bonds": 0, "Lowdin_charge_e": -0.07, "moment_added_to_the_cell_muB": 0.0, "charge_correction_eV": 0.05, "atoms": ["Si 0.00 0.00 0.00", "Ga -1.12 0.79 -1.94", "Ga -1.12 0.79 1.94", "Ga 0.00 -2.37 0.00", "Ga 2.24 0.79 0.00", "As -0.01 0.01 4.00", "As 1.15 -3.28 1.99", "As -0.01 0.01 -4.00", "As 3.47 0.01 1.99", "As 2.32 3.26 0.00", "As -1.16 3.26 2.01", "As -2.30 -3.28 0.00", "As 1.15 -3.28 -1.99", "As -3.46 0.01 2.01", "As -3.46 0.01 -2.01", "As 3.47 0.01 -1.99", "As -1.16 3.26 -2.01"]}}, "run_times": ["r²SCAN relaxation of the host alone in the dipole's cell, with a search for lower electronic states, in our DFT code (576 atoms): 45 s on one H200.", "a search of a defect's sites and shapes, with the learned potential PET-MAD, 2 runs (576 atoms): 213 to 222 s each on 16 vCPUs (AMD EPYC).", "r²SCAN relaxation of the defect in the dipole's cell, with a search for lower electronic states, in our DFT code, 21 runs (576 atoms): 49 to 128 s each on one H100.", "relaxations with a learned potential, and not DFT, 7 runs (576 atoms): 4 to 11 s each on one shared H100.", "r²SCAN relaxation of the host after the guest has left, in the dipole's cell, with a search for lower electronic states, in our DFT code, 3 runs (576 atoms): 51 to 66 s each on one H100.", "HSE06 single point of the defect in the dipole's cell, with a search for lower electronic states, in our DFT code, 3 runs (576 atoms): 98 to 100 s each on one H100.", "HSE06 single point of the host alone in the dipole's cell, with a search for lower electronic states, in our DFT code (576 atoms): 92 s on one H200.", "r²SCAN relaxation of carriers that the clean core traps, in the dipole's cell, with a search for lower electronic states, in our DFT code (576 atoms): 54 s on one H200.", "r²SCAN relaxation of carriers that the clean core traps, in the dipole's cell, with a search for lower electronic states, in our DFT code, 7 runs (576 atoms): 51 to 119 s each on one H100.", "dielectric-dependent r²SCAN hybrid single point of the defect in the dipole's cell, with a search for lower electronic states, in our DFT code (576 atoms): 131 s on one H100.", "dielectric-dependent r²SCAN hybrid single point of the host alone in the dipole's cell, with a search for lower electronic states, in our DFT code (576 atoms): 111 s on one H200.", "r²SCAN relaxation of the host alone in the perfect supercell, with a search for lower electronic states, in our DFT code (576 atoms): 41 s on one H100.", "r²SCAN relaxation of the defect in the perfect supercell, with a search for lower electronic states, in our DFT code, 2 runs (576 atoms): 43 to 92 s each on one H200.", "r²SCAN relaxation of the defect in the perfect supercell, with a search for lower electronic states, in our DFT code (576 atoms): 58 s on one H100.", "HSE06 single point of the defect in the perfect supercell, with a search for lower electronic states, in our DFT code (576 atoms): 86 s on one H200.", "HSE06 single point of the host alone in the perfect supercell, with a search for lower electronic states, in our DFT code (576 atoms): 87 s on one H200.", "dielectric-dependent r²SCAN hybrid single point of the defect in the perfect supercell, with a search for lower electronic states, in our DFT code (576 atoms): 121 s on one H200.", "dielectric-dependent r²SCAN hybrid single point of the host alone in the perfect supercell, with a search for lower electronic states, in our DFT code (576 atoms): 114 s on one H200."]}